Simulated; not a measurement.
{"formula": "NiMnO2(OH)", "space_group": "Cmc2_1", "property": "infrared spectrum", "method": {"name": "r²SCAN+U (U = 2.4 eV on Ni and 1.7 eV on Mn), from the harmonic vibrations at Γ and the Born charges, with those charges from Berry phases, and with the electronic permittivity in HSE06", "program": "dft", "known_error": "In our tests of r²SCAN on 200 measured infrared and Raman lines of 41 crystals, half of the frequencies were within 1.6% and nine in ten within 7%, soft ones worst, but no intensity was compared with a measurement; none of those tests was on a magnet."}, "notes": ["In our tests HSE06's electronic permittivity was 5% below the measured one in MnO, and 7 to 25% below PBEsol+U's in four oxides.", "By symmetry, the optical modes are 6A2, seen in Raman spectra alone; and 11A1 + 5B1 + 11B2, seen in both Raman and infrared spectra.", "Only a few kinds of bond are examined in naming a mode's motion, so it may also stretch others.", "The magnetic order has less symmetry than the atoms, and the modes are averaged over its domains, so any splitting that it causes is left out.", "The lines are at their harmonic, transverse frequencies. Stability away from Γ wasn't calculated. Intensities are areas, averaged over directions and for a mole of the formula as it's written. A relative one has the largest as 100, and is null where symmetry forbids the line. Brackets give the direction of the field that is absorbed. Only the main shares of the kinetic energy are given.", "Harmonic stretches of bonds to H lie several per cent above the real ones.", "The remaining notes are on the crystal's structure and ground state.", "In our tests on oxides, the gap in r²SCAN with a U missed measured ones by 0.5 eV on average, and was about as often too wide as too narrow.", "r²SCAN+U can choose the wrong magnetic order, or give one to a crystal that really has none."], "caution": "The crystal's structure or ground state is in some doubt; see the notes after the results.", "structure": {"cell": {"a": 2.866, "b": 14.623, "c": 5.281}, "sites": [["Ni", "4a", 0, 0.0015, 0], ["Mn", "4a", 0, 0.3058, 0.2631], ["O", "4a", 0, 0.1059, 0.7443], ["O", "4a", 0, 0.2735, 0.8611], ["O", "4a", 0, 0.4481, 0.7519], ["H", "4a", 0, 0.38, 0.7771]], "relaxed_in": "r²SCAN+U (U = 2.4 eV on Ni and 1.7 eV on Mn)", "starting_structure": "a calculated one from the Materials Cloud three-dimensional crystals database, as copied in the data set Massive Atomic Diversity"}, "values": {"infrared_active_lines": 27, "strongest_line_cm-1": 2911, "its_intensity_km_per_mol": 3272, "total_intensity_km_per_mol": 6197, "highest_polar_longitudinal_frequency_cm-1": 3030, "lines": [{"frequency_cm-1": 108, "symmetry": "A1 (∥ c)", "relative_intensity": 0, "raman_active": true, "kinetic_energy": "O 39%, Ni 31%, Mn 30%"}, {"frequency_cm-1": 128, "symmetry": "B1 (∥ a)", "relative_intensity": 0, "raman_active": true, "kinetic_energy": "Ni 44%, Mn 35%, O 22%"}, {"frequency_cm-1": 134, "symmetry": "A2", "relative_intensity": null, "raman_active": true, "kinetic_energy": "Mn 71%, O 28%"}, {"frequency_cm-1": 170, "symmetry": "A1 (∥ c)", "relative_intensity": 0, "raman_active": true, "kinetic_energy": "Ni 62%, O 26%"}, {"frequency_cm-1": 183, "symmetry": "A2", "relative_intensity": null, "raman_active": true, "kinetic_energy": "Ni 100%"}, {"frequency_cm-1": 207, "symmetry": "A1 (∥ c)", "relative_intensity": 0, "raman_active": true, "kinetic_energy": "Mn 43%, Ni 33%, O 24%"}, {"frequency_cm-1": 211, "symmetry": "B2 (∥ b)", "relative_intensity": 0, "raman_active": true, "kinetic_energy": "Mn 82%"}, {"frequency_cm-1": 231, "symmetry": "B2 (∥ b)", "relative_intensity": 2, "raman_active": true, "kinetic_energy": "Ni 40%, O 31%, Mn 28%"}, {"frequency_cm-1": 269, "symmetry": "A1 (∥ c)", "relative_intensity": 4, "raman_active": true, "kinetic_energy": "O 53%, Mn 42%", "motion": "stretches Mn–O"}, {"frequency_cm-1": 316, "symmetry": "B2 (∥ b)", "relative_intensity": 0, "raman_active": true, "kinetic_energy": "O 83%"}, {"frequency_cm-1": 333, "symmetry": "A2", "relative_intensity": null, "raman_active": true, "kinetic_energy": "O 96%", "motion": "shifts OH groups"}, {"frequency_cm-1": 342, "symmetry": "B2 (∥ b)", "relative_intensity": 0, "raman_active": true, "kinetic_energy": "Ni 88%"}, {"frequency_cm-1": 376, "symmetry": "A1 (∥ c)", "relative_intensity": 6, "raman_active": true, "kinetic_energy": "O 77%, Ni 20%", "motion": "shifts OH groups"}, {"frequency_cm-1": 377, "symmetry": "B2 (∥ b)", "relative_intensity": 2, "raman_active": true, "kinetic_energy": "O 90%"}, {"frequency_cm-1": 384, "symmetry": "B1 (∥ a)", "relative_intensity": 8, "raman_active": true, "kinetic_energy": "O 76%, Ni 20%", "motion": "shifts OH groups"}, {"frequency_cm-1": 398, "symmetry": "A1 (∥ c)", "relative_intensity": 5, "raman_active": true, "kinetic_energy": "O 83%", "motion": "stretches Ni–O"}, {"frequency_cm-1": 438, "symmetry": "A1 (∥ c)", "relative_intensity": 0, "raman_active": true, "kinetic_energy": "O 87%", "motion": "shifts OH groups"}, {"frequency_cm-1": 446, "symmetry": "A2", "relative_intensity": null, "raman_active": true, "kinetic_energy": "O 100%", "motion": "stretches Mn–O"}, {"frequency_cm-1": 451, "symmetry": "B1 (∥ a)", "relative_intensity": 4, "raman_active": true, "kinetic_energy": "O 94%", "motion": "stretches Mn–O"}, {"frequency_cm-1": 456, "symmetry": "B2 (∥ b)", "relative_intensity": 0, "raman_active": true, "kinetic_energy": "O 97%", "motion": "shifts OH groups"}, {"frequency_cm-1": 492, "symmetry": "B2 (∥ b)", "relative_intensity": 2, "raman_active": true, "kinetic_energy": "O 71%, Ni 19%", "motion": "shifts OH groups"}, {"frequency_cm-1": 512, "symmetry": "A2", "relative_intensity": null, "raman_active": true, "kinetic_energy": "O 71%, Mn 28%", "motion": "stretches Mn–O"}, {"frequency_cm-1": 516, "symmetry": "B1 (∥ a)", "relative_intensity": 26, "raman_active": true, "kinetic_energy": "O 74%, Mn 26%", "motion": "stretches Mn–O"}, {"frequency_cm-1": 582, "symmetry": "A1 (∥ c)", "relative_intensity": 1, "raman_active": true, "kinetic_energy": "O 81%, Mn 18%", "motion": "stretches Mn–O"}, {"frequency_cm-1": 618, "symmetry": "B2 (∥ b)", "relative_intensity": 18, "raman_active": true, "kinetic_energy": "O 72%, Mn 26%", "motion": "stretches Mn–O"}, {"frequency_cm-1": 656, "symmetry": "B2 (∥ b)", "relative_intensity": 0, "raman_active": true, "kinetic_energy": "O 97%", "motion": "stretches Mn–O and Ni–O"}, {"frequency_cm-1": 669, "symmetry": "A1 (∥ c)", "relative_intensity": 0, "raman_active": true, "kinetic_energy": "O 90%", "motion": "stretches Mn–O and Ni–O"}, {"frequency_cm-1": 1088, "symmetry": "A2", "relative_intensity": null, "raman_active": true, "kinetic_energy": "H 96%", "motion": "turns OH groups"}, {"frequency_cm-1": 1094, "symmetry": "B1 (∥ a)", "relative_intensity": 3, "raman_active": true, "kinetic_energy": "H 95%", "motion": "turns OH groups"}, {"frequency_cm-1": 1163, "symmetry": "B2 (∥ b)", "relative_intensity": 0, "raman_active": true, "kinetic_energy": "H 96%", "motion": "turns OH groups"}, {"frequency_cm-1": 1169, "symmetry": "A1 (∥ c)", "relative_intensity": 4, "raman_active": true, "kinetic_energy": "H 95%", "motion": "turns OH groups"}, {"frequency_cm-1": 2911, "symmetry": "B2 (∥ b)", "relative_intensity": 100, "raman_active": true, "kinetic_energy": "H 93%", "motion": "stretches O–H"}, {"frequency_cm-1": 2969, "symmetry": "A1 (∥ c)", "relative_intensity": 2, "raman_active": true, "kinetic_energy": "H 93%", "motion": "stretches O–H"}]}, "ground_state": {"method": "r²SCAN+U", "program": "dft", "energy_above_hull_meV_per_atom": 0, "magnetic_order": "antiferromagnetic"}, "notes_on_the_results": {"notes": ["The Born charges, as means over directions and each element's atoms, are 2.08 for Ni, 2.97 for Mn, −1.94 for O and 0.76 for H. A line's dipole needn't follow from the mean Born charges, since their principal values run from 2.08 to 4.49 for Mn, from −2.56 to −1.27 for O and from 0.17 to 1.82 for H.", "The remaining notes are on the crystal's structure and ground state.", "In its magnetic order, a distortion shifts atoms by up to 0.01 Å, which is averaged out in the structure that is given."]}, "run_times": {"this_property": ["r²SCAN+U finite-difference Γ-point phonons with their ground state (24 atoms, 72 k-points, spin-polarised): 16 min on 16 vCPUs (Intel Xeon).", "r²SCAN+U single point with Berry-phase polarisation, 37 runs (24 atoms, 120 k-points, spin-polarised): 29 to 94 s each on 16 vCPUs, summing to 36 min.", "HSE06 single point (24 atoms, 24 k-points, spin-polarised): 4.7 min on 16 vCPUs (Intel Xeon).", "HSE06 DFPT permittivity and Born charges with their ground state (24 atoms, 24 k-points, further k-points of its own for the field's response, spin-polarised): 5.1 min on 32 vCPUs (Intel Xeon).", "Together these used 18 vCPU-hours."]}}